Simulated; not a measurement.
{"formula": "Ba2AuIn4Ga3", "space_group": "P-4m2", "property": "plasma frequency and Fermi velocity", "method": {"name": "r²SCAN", "program": "The DFT code and BoltzTraP2 26.3.1", "known_error": "In our tests on 28 metals, its plasma frequencies missed the measured ones by 13% in the median and were mostly too high, most of all in the magnets Fe and FeSn, at 1.7 and 2.6 times the measured."}, "notes": ["BoltzTraP2 interpolated the bands from 3410 irreducible k-points. The sums over the Fermi surface are at 300 K, without spin–orbit coupling. The plasma frequency is Drude's, unscreened. All electrons are taken to have one mean free path λ, which isn't calculated. Correlations that make electrons heavier are left out."], "values": {"plasma_frequency_eV": 4.19, "rms_fermi_velocity_1e5_m_per_s": 7.0, "resistivity_times_mean_free_path_1e-16_ohm_m2": 20.7, "lowest_plasma_frequency_eV": 2.95, "highest_plasma_frequency_eV": 4.69, "resistivity_times_mean_free_path_along_best_axis_1e-16_ohm_m2": 16.6, "resistivity_times_mean_free_path_along_worst_axis_1e-16_ohm_m2": 41.5}, "structure": {"cell": {"a": 4.784, "c": 11.483}, "sites": [["Ba", "2g", 0, 0.5, 0.2438], ["Au", "1a", 0, 0, 0], ["In", "1c", 0.5, 0.5, 0.5], ["In", "1d", 0, 0, 0.5], ["In", "2g", 0, 0.5, 0.8754], ["Ga", "1b", 0.5, 0.5, 0], ["Ga", "2g", 0, 0.5, 0.6369]], "relaxed_in": "r²SCAN", "starting_structure": "a calculated one from the Alexandria database"}, "ground_state": {"method": "r²SCAN", "program": "dft", "energy_above_hull_meV_per_atom": 45, "magnetic_order": "none"}, "notes_on_the_results": {"notes": ["The plasma frequency is 4.69 eV in the ab plane and 2.95 along c, with a root mean square of 4.19. On their own k-mesh, these sums have 0.36 states per eV and atom at the Fermi level.", "The resistivity times λ is 16.6 × 10⁻¹⁶ Ω m² in the ab plane and 41.5 along c, with a harmonic mean of 20.7."]}, "run_times": {"this_property": ["r²SCAN single point with band energies (10 atoms, 192 k-points, bands at 40 k-points): 27 s on 4 vCPUs (AMD EPYC).", "r²SCAN single point with band energies, 11 runs (10 atoms, 192 k-points): from 13 s (bands at 90 k-points) to 82 s (bands at 1,705 k-points) on 16 vCPUs (AMD EPYC), summing to 7.0 min.", "BoltzTraP2, band interpolation and Boltzmann transport, 5 runs (10 atoms, 4 bands): from 4 s (90 irreducible k-points) to 13 s (1,260 irreducible k-points) on 4 vCPUs (AMD EPYC), summing to 34 s.", "BoltzTraP2, band interpolation and Boltzmann transport (10 atoms, 4 bands, 3,410 irreducible k-points): 75 s on 32 vCPUs (AMD EPYC).", "Together these used 2.6 vCPU-hours."]}}